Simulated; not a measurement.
{"series": "CH3C(O)CHC(CH2)O* → CH3C(O)CHCCH2* + O* on PtSi(011)", "what_changes": "the layer that covers the face", "about": "These values are gathered from the members' own records, and the series may have further members that aren't given here. A pair of members is compared in the methods that have both. The methods disagree on it if two put it in opposite orders, each by more than any stated margin, and it's otherwise too close to tell if one is within that margin. Signs are counted likewise. A percentage is null where the mean size is within the margin. Agreement between methods doesn't show that they're right.", "quantities": [{"quantity": "the top above the reactants, in eV", "methods_and_checks": ["Plane-wave PAW DFT. rev-vdW-DF2 made the structures and vibrations, from starts that learned potentials proposed, and r²SCAN+rVV10, optB88-vdW and RPBE are single points on those structures. optB88-vdW is close kin to rev-vdW-DF2, so their agreement shows little. RPBE has no dispersion, so it binds large fragments too weakly, to the slab and to each other. A star marks what is adsorbed. Energies are electronic, with no zero-point energy unless they say so. PET-MAD ran with D3 dispersion. A covered cell keeps its whole layer, and no barrier to getting through that is counted. Against 15 barriers of small molecules on Ru, Rh, Ir and NiAl, derived from measurements (three are those of functionals that match molecular beams, one of them RPBE), the mean absolute error was 0.41 eV (46% of the mean size) in rev-vdW-DF2, 0.50 (55%) in r²SCAN+rVV10, 0.35 (39%) in optB88-vdW and 0.16 (18%) in RPBE. On average rev-vdW-DF2 put the 7 from the gas 0.56 eV (77%) too low, the 5 splittings on the surface 0.29 eV (31%) too low and the 3 recombinations 0.28 eV (22%) too high. In rev-vdW-DF2, 29 differences between them of over 0.2 eV (0.87 on average) were 58% off, and 86% had the right sign. So rev-vdW-DF2 missed our pass mark (0.2 eV and 25%, with differences under 50% off and 85% right in sign). RPBE met it. Trends between faces are barely tested. No measured case had a halogen, a precursor or a large ligand, or was on Mo or a silicide. That check is of clean faces. Among spectators only two values were checked, water's binding among O on Ru and CO's barrier to burning among O on Rh (with 0.44 of a layer, against the measured 0.5), and the mean absolute error was 0.18 eV (20% of the mean size) in rev-vdW-DF2, 0.33 (37%) in r²SCAN+rVV10, 0.18 (21%) in optB88-vdW and 0.27 (30%) in RPBE. These are too few for a pass."], "members": [{"member": "none", "rev-vdW-DF2": 1.34, "r²SCAN+rVV10": 1.38, "optB88-vdW": 1.33, "RPBE": 1.09}, {"member": "Si*, 25 in the cell, or 15.8 a nm²", "note": "Its own record lists doubts. ", "rev-vdW-DF2": 0.65, "r²SCAN+rVV10": 0.71, "optB88-vdW": 0.59, "RPBE": 0.57}], "agreement": {"margin": 0.05, "all methods but RPBE": {"on_each_member's_sign": {"agree": 2, "disagree": 0}, "on_each_pair's_order": {"agree": 1, "disagree": 0}}, "all methods": {"on_each_member's_sign": {"agree": 2, "disagree": 0}, "on_each_pair's_order": {"agree": 1, "disagree": 0}}, "r²SCAN+rVV10 against rev-vdW-DF2": {"on_each_member's_sign": {"agree": 2, "disagree": 0}, "on_each_pair's_order": {"agree": 1, "disagree": 0}, "mean_difference": 0.05, "mean_absolute_difference_as_percent_of_the_mean_size": 5.0, "mean_absolute_difference_in_changes_between_members_as_percent_of_their_mean_size": 2.9}, "optB88-vdW against rev-vdW-DF2": {"on_each_member's_sign": {"agree": 2, "disagree": 0}, "on_each_pair's_order": {"agree": 1, "disagree": 0}, "mean_difference": -0.035, "mean_absolute_difference_as_percent_of_the_mean_size": 3.5, "mean_absolute_difference_in_changes_between_members_as_percent_of_their_mean_size": 7.2}, "RPBE against rev-vdW-DF2": {"on_each_member's_sign": {"agree": 2, "disagree": 0}, "on_each_pair's_order": {"agree": 1, "disagree": 0}, "mean_difference": -0.165, "mean_absolute_difference_as_percent_of_the_mean_size": 16.6, "mean_absolute_difference_in_changes_between_members_as_percent_of_their_mean_size": 24.6}}}]}